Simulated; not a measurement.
{"formula": "Tl3NpSn2Te6", "space_group": "C2/m", "property": "relaxed structure and formation energy", "method": {"name": "r²SCAN+rVV10", "program": "dft", "known_error": "On compounds of Pa to Cm in our tests, with or without rVV10, it missed over 50 measured formation enthalpies by 0.07 to 0.08 eV per atom and 147 volumes by 2.2% on average."}, "notes": ["A learned potential took the relaxation's first steps, and DFT finished it. No distortion of lower symmetry was looked for, except any that an order of spins or orbitals brings, so the crystal may be unstable against one.", "The values with spin–orbit coupling rest on a further run, with no atom moved and the spins started along c. All the others leave it out. With Pa to Cm we haven't tested the coupling's effect on the formation energy against measurement, and it can differ much between functionals and between programs.", "The hull is built from a list of measured and predicted phases of these elements, in the same method. Most of those were relaxed by a learned potential and then loosely by DFT, which in a few left the potential's cell as it was.", "In our tests the cohesive energies of Th to Cm missed by up to 1 eV per atom.", "Without spin–orbit coupling, which lowers free atoms of Tl, Pb, Bi and Po, the cohesive energy is too high.", "The states at the Fermi level are averaged over about 0.1 eV.", "A label such as Tl1 counts that element's sites, in the structure's order.", "Our list of phases has no other structure of this formula, so none was compared.", "A partly filled 5f shell has several states in r²SCAN, and a calculation can end in one that is up to 0.1 eV per atom above the lowest, with another gap and another ranking of the magnetic orders. In our tests, r²SCAN's volumes for metals with moments on uranium, plutonium or americium ran from 6% too small to 15% too large.", "The moments on neptunium are the spins alone, without the orbital moment, which opposes the spin and is usually as large or larger. The real moments on neptunium, and their order, may be quite different, and in many such metals they vanish.", "Neptunium has no stable isotope, so this crystal is radioactive.", "r²SCAN+rVV10 can give a metal moments that are too large, or that the real one lacks, and can choose the wrong order."], "caution": "Some of these results are doubtful; see the notes after them.", "structure": {"cell": {"a": 7.766, "b": 13.428, "c": 8.241, "beta": 107.93}, "sites": [["Tl", "2a", 0, 0, 0], ["Tl", "4g", 0, 0.3306, 0], ["Np", "2d", 0, 0.5, 0.5], ["Sn", "4h", 0, 0.1661, 0.5], ["Te", "4i", 0.2469, 0, 0.7199], ["Te", "8j", 0.235, 0.3368, 0.7167]], "relaxed_in": "r²SCAN+rVV10", "before_relaxation": {"source": "a calculated one from the Alexandria database", "space_group": "C2/m", "cell": {"a": 7.922, "b": 13.666, "c": 8.305, "beta": 108.34}, "sites": [["Tl", "2a", 0, 0, 0], ["Tl", "4g", 0, 0.3294, 0], ["Np", "2d", 0, 0.5, 0.5], ["Sn", "4h", 0, 0.1656, 0.5], ["Te", "4i", 0.2565, 0, 0.7179], ["Te", "8j", 0.2286, 0.3414, 0.7119]]}}, "values": {"formation_energy_eV_per_atom": -0.511, "energy_above_hull_meV_per_atom": 34, "cohesive_energy_eV_per_atom": 3.34, "band_gap_eV": 0.0, "states_at_fermi_level_per_eV_per_atom": 0.59, "unenhanced_sommerfeld_coefficient_mJ_per_K2_per_mol_of_atoms": 1.39, "density_g_per_cm3": 7.53, "volume_Å3_per_atom": 34.07, "magnetic_order": "antiferromagnetic", "kind_of_order_is_decided_in_this_method": false, "net_moment_μB_per_formula_unit": 0.0, "formation_energy_with_spin_orbit_eV_per_atom": -0.476, "band_gap_with_spin_orbit_eV": 0.0, "states_at_fermi_level_with_spin_orbit_per_eV_per_atom": 0.57, "dimensions_of_bonding": 3, "is_polar": false, "nearest_neighbours_Å": {"Np–Te": 3.05, "Sn–Te": 3.11, "Tl–Te": 3.38}, "neighbours": {"Tl1": "6 Te (4 at 3.39 and 2 at 3.42 Å) [TlTe₆ octahedron, angles 80 to 100°]", "Tl2": "6 Te (2 at 3.38, 2 at 3.40 and 2 at 3.43 Å) [TlTe₆ octahedron, angles 81 to 99°]", "Np": "6 Te (4 at 3.05 and 2 at 3.06 Å) [NpTe₆ octahedron]", "Sn": "6 Te (2 at 3.11 and 4 at 3.13 Å) [SnTe₆ octahedron, angles 86 to 93°]", "Te1": "1 Np at 3.06 Å, 2 Sn at 3.13 Å and 3 Tl (2 at 3.40 and 1 at 3.42 Å)", "Te2": "1 Np at 3.05 Å, 2 Sn at 3.11 and 3.13 Å and 3 Tl (1 at 3.38, 1 at 3.39 and 1 at 3.43 Å)"}, "lowest_mixture_of_other_formulas": [{"formula": "Tl2SnTe3", "space_group": "Pnma", "share_of_atoms": 0.429, "formation_energy_eV_per_atom": -0.316, "structure_is_from": "the Materials Project"}, {"formula": "TlNpTe2", "space_group": "R-3m", "share_of_atoms": 0.333, "formation_energy_eV_per_atom": -1.017, "structure_is_from": "OQMD"}, {"formula": "TlSn4Te5", "space_group": "R-3m", "share_of_atoms": 0.238, "formation_energy_eV_per_atom": -0.299, "structure_is_from": "OQMD"}], "energy_above_that_mixture_meV_per_atom": 34}, "notes_on_the_results": {"notes": ["Through its 6 Te, each Tl shares edges with 6 Tl, 2 Np and 4 Sn, and corners with 2 Np and 4 Sn. Through its 6 Te, Np shares edges with 6 Tl and 6 Sn, and corners with 6 Tl. Through its 6 Te, Sn shares edges with 6 Tl, 3 Np and 3 Sn, and corners with 6 Tl.", "The formation energy is relative to hcp Tl, α-Np, grey Sn and trigonal Te.", "The magnetic order is undecided, since the orders that were compared may have ended in different structures or states.", "Its Fermi level lies about 0.3 eV below a gap of about 0.3 eV, with 2 holes between them for every 24 atoms. DFT can miss strong correlation in the 5f bands of neptunium, so the real states at the Fermi level may be quite different."]}, "run_times": {"relaxation_and_ground_state": ["The learned potential PET-OMat, first guess at the structure, which DFT may not use (12 atoms): 9 s on 4 vCPUs (AMD EPYC).", "r²SCAN+rVV10 single point (12 atoms, 3×3×3 k-mesh, spin-polarised): 3.1 min on 4 vCPUs (Intel Xeon).", "r²SCAN+rVV10 single point, 13 runs (spin-polarised, light settings): from 2.2 min (24 atoms, 60 k-points) to 13 min (48 atoms, 48 k-points) on 16 vCPUs, summing to 76 min.", "r²SCAN+rVV10 relaxation, 5 runs (spin-polarised): from 8.1 min (12 atoms, 240 k-points, 4 steps) to 22 min (24 atoms, 144 k-points, 4 steps) on 16 vCPUs, summing to 59 min.", "r²SCAN+rVV10 relaxation (48 atoms, 72 k-points, spin-polarised, 4 steps): 47 min on 32 vCPUs (Intel Xeon).", "r²SCAN+rVV10 single point with band energies (24 atoms, 144 k-points, bands at 114 k-points, spin-polarised): 17 min on 16 vCPUs (Intel Xeon).", "r²SCAN+rVV10 single point with density of states (24 atoms, 36 k-points, 288-point k-mesh for the density of states, spin-polarised): 5.7 min on 16 vCPUs (Intel Xeon).", "r²SCAN+rVV10+SOC single point with density of states (24 atoms, 36 k-points, 288-point k-mesh for the density of states): 29 min on 32 vCPUs (Intel Xeon).", "Together these used 83 vCPU-hours."]}}